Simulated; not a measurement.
{"formula": "BaCa2MgSi2O8", "space_group": "P-3", "property": "elastic stiffness", "method": {"name": "r²SCAN, from the stresses under strains of about 1% with the atoms relaxed, at 0 K", "program": "dft", "known_error": "In our tests of r²SCAN on semiconductors and insulators without moments, the bulk modulus was typically 6% from the measured one (167 crystals), and the shear modulus 4%, mostly too high (57)."}, "notes": ["The constants are the independent ones, in Voigt's notation, with x along a and y in the plane of a and b.", "The first three moduli are a polycrystal's, as Hill's means of Reuss's and Voigt's bounds, and they give the sound speeds and the Debye temperature. The hydrostatic bulk modulus is a single crystal's, in the limit of zero pressure. The minimum conductivity is Cahill's estimate of what vibrations alone would carry in the same solid fully disordered, at high temperature, and isn't the crystal's.", "An elastically stable crystal can still have unstable vibrations.", "The remaining notes are on the crystal's structure and ground state.", "The gap in r²SCAN is typically 20 to 30% too narrow, by our tests."], "caution": "The crystal's structure or ground state is in some doubt; see the notes after the results.", "values": {"bulk_modulus_GPa": 114, "shear_modulus_GPa": 66.0, "young_modulus_GPa": 166, "poisson_ratio": 0.26, "elastically_stable": true, "elastic_constants_GPa": {"C11": 197, "C12": 88.5, "C13": 51.5, "C33": 253, "C44": 66.6, "C14": 1.6, "C15": -7.2}, "density_g_per_cm3": 4.08, "hydrostatic_bulk_modulus_GPa": 114, "bulk_modulus_bounds_GPa": [114, 114], "shear_modulus_bounds_GPa": [64.1, 67.9], "universal_anisotropy_index": 0.3, "bulk_over_shear_modulus": 1.73, "young_moduli_along_x_y_z_GPa": [153, 153, 234], "linear_compressibilities_along_x_y_z_per_TPa": [3.01, 3.01, 2.73], "longitudinal_sound_speed_km_per_s": 7.04, "transverse_sound_speed_km_per_s": 4.02, "mean_sound_speed_km_per_s": 4.47, "debye_temperature_K": 575, "minimum_lattice_thermal_conductivity_W_per_m_K": 1.6}, "structure": {"cell": {"a": 5.426, "c": 6.8}, "sites": [["Ba", "1a", 0, 0, 0], ["Ca", "2d", "1/3", "2/3", 0.3407], ["Mg", "1b", 0, 0, 0.5], ["Si", "2d", "1/3", "2/3", 0.7727], ["O", "2d", "1/3", "2/3", 0.0084], ["O", "6g", 0.1163, 0.3544, 0.6752]], "relaxed_in": "r²SCAN", "starting_structure": "a measured one from the Crystallography Open Database"}, "ground_state": {"method": "r²SCAN", "program": "dft", "energy_above_hull_meV_per_atom": 0, "magnetic_order": "none"}, "notes_on_the_results": {"notes": ["The remaining notes are on the crystal's structure and ground state.", "Learned potentials relaxed some other structures of this formula and put them higher, and DFT didn't calculate them, so one may still be lower."]}, "run_times": {"this_property": ["r²SCAN relaxation in a fixed cell for the elastic constants, 5 runs (14 atoms, 135 k-points): from 3 s (1 step) to 56 s (6 steps) on 16 vCPUs, summing to 2.3 min."]}}